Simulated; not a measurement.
{"formula": "Ra2LuAg5S6", "space_group": "C2/m", "property": "relaxed structure and formation energy", "method": {"name": "r²SCAN", "program": "dft", "known_error": "On compounds other than oxides and halides in our tests, it missed measured formation enthalpies by 0.06 eV per atom and volumes by 1.6% on average."}, "notes": ["A learned potential took the relaxation's first steps, and DFT finished it. No distortion of lower symmetry was looked for, except any that an order of spins or orbitals brings, so the crystal may be unstable against one.", "The values with spin–orbit coupling rest on a further run, with no atom moved. All the others leave it out.", "The hull is built from a list of measured and predicted phases of these elements, in the same method. Most of those were relaxed by a learned potential and then loosely by DFT, which in a few left the potential's cell as it was.", "In our tests the cohesive energies of 22 transition metals missed by 0.4 eV per atom on average, and a compound carries its elements' errors in proportion.", "A label such as Ag1 counts that element's sites, in the structure's order.", "Our list of phases has no other structure of this formula, so none was compared.", "Nearly all the compounds of Ra from which the hull is built are copies of like elements' compounds, so a missing competing phase is likelier than usual.", "Radium has no stable isotope, so this crystal is radioactive.", "r²SCAN puts Cu's and Ag's filled d levels too high, so such a compound's gap is typically 0.6 to 1.1 eV too narrow, and can close."], "structure": {"cell": {"a": 14.102, "b": 4.214, "c": 11.22, "beta": 94.62}, "sites": [["Ag", "2a", 0, 0, 0], ["Ag", "4i", 0.0215, 0, 0.2504], ["Ag", "4i", 0.3612, 0, 0.0459], ["Ra", "4i", 0.2535, 0, 0.7058], ["Lu", "2d", 0, 0.5, 0.5], ["S", "4i", 0.1202, 0, 0.4545], ["S", "4i", 0.1588, 0, 0.0928], ["S", "4i", 0.4187, 0, 0.2709]], "relaxed_in": "r²SCAN", "before_relaxation": {"source": "a guess, made by putting other elements into another crystal's structure, with its cell estimated from like compounds, by learned potentials and a fit to DFT's volumes", "space_group": "C2/m", "cell": {"a": 14.11, "b": 4.218, "c": 11.324, "beta": 95.16}, "sites": [["Ag", "2a", 0, 0, 0], ["Ag", "4i", 0.0229, 0, 0.2482], ["Ag", "4i", 0.3574, 0, 0.044], ["Ra", "4i", 0.2507, 0, 0.701], ["Lu", "2d", 0, 0.5, 0.5], ["S", "4i", 0.1187, 0, 0.4558], ["S", "4i", 0.1593, 0, 0.0938], ["S", "4i", 0.4222, 0, 0.2689]]}}, "values": {"formation_energy_eV_per_atom": -1.177, "energy_above_hull_meV_per_atom": 0, "cohesive_energy_eV_per_atom": 3.99, "band_gap_eV": 1.66, "gap_is_direct": true, "least_direct_gap_eV": 1.66, "density_g_per_cm3": 6.79, "volume_Å3_per_atom": 23.73, "magnetic_order": "none", "formation_energy_with_spin_orbit_eV_per_atom": -1.174, "band_gap_with_spin_orbit_eV": 1.66, "least_direct_gap_with_spin_orbit_eV": 1.66, "dimensions_of_bonding": 3, "is_polar": false, "nearest_neighbours_Å": {"Ag–S": 2.39, "Lu–S": 2.73, "Ra–S": 3.24}, "neighbours": {"Ag1": "2 S at 2.39 Å (180° apart) and 6 Ag (2 at 2.80 and 4 at 2.95 Å)", "Ag2": "4 S (3 at 2.58 and 1 at 2.72 Å) and 1 Ag at 2.80 Å [AgS₄, with angles of 101, 102, 110 and 119°]", "Ag3": "4 S (1 at 2.59, 2 at 2.62 and 1 at 2.94 Å) and 2 Ag at 2.95 Å [AgS₄, with angles of 93, 107 and 126°]", "Ra": "7 S (2 at 3.24, 3 at 3.26 and 2 at 3.37 Å)", "Lu": "6 S (2 at 2.73 and 4 at 2.78 Å) [LuS₆ octahedron, angles 81 to 99°]", "S1": "1 Ag at 2.58 Å, 2 Lu at 2.78 Å and 3 Ra (1 at 3.26 and 2 at 3.37 Å)", "S2": "5 Ag at 2.39 to 2.94 Å and 2 Ra at 3.26 Å", "S3": "3 Ag (2 at 2.58 and 1 at 2.59 Å), 1 Lu at 2.73 Å and 2 Ra at 3.24 Å"}, "shortest_distances_of_other_pairs_Å": {"Ag–Lu": 3.54, "Ag–Ra": 3.81}, "lowest_mixture_of_other_formulas": [{"formula": "RaAg2S2", "space_group": "I4_1/amd", "share_of_atoms": 0.417, "formation_energy_eV_per_atom": -1.015, "structure_is_by_analogy": true}, {"formula": "RaAg8S5", "space_group": "P2_1/m", "share_of_atoms": 0.333, "formation_energy_eV_per_atom": -0.46, "structure_is_by_analogy": true}, {"formula": "RaLu2S4", "space_group": "Pnma", "share_of_atoms": 0.25, "formation_energy_eV_per_atom": -2.382, "structure_is_by_analogy": true}], "energy_above_that_mixture_meV_per_atom": -6}, "notes_on_the_results": {"notes": ["Through its 2 S, Ag1 shares corners with 8 Ag (Ag–S–Ag 66 to 144°) and 4 Ra. Through its 4 S, Ag2 shares edges with 3 Ra and 2 Lu, and corners with 8 Ag (Ag–S–Ag 66 to 150°) and 3 Ra. Through its 4 S, Ag3 shares edges with 2 Ag and 3 Ra, and corners with 10 Ag (Ag–S–Ag 72 to 150°), 2 Ra and 1 Lu. Through its 7 S, Ra shares faces with 2 Ra, edges with 6 Ag, 2 Ra and 3 Lu, and corners with 7 Ag and 2 Lu. Through its 6 S, Lu shares edges with 4 Ag, 6 Ra and 2 Lu, and corners with 2 Ag and 4 Ra.", "The formation energy is relative to fcc Ag, bcc Ra, hcp Lu (ferromagnetic in r²SCAN, unlike the real metal; the moments lower that metal by about 25 meV per Lu atom) and orthorhombic S₈.", "The relaxed crystal is itself among the listed phases, one built by analogy with a form of Ba₂YAg₅S₆.", "No moments survive from a start with parallel spins.", "The band gap is direct, at Γ."]}, "run_times": {"relaxation_and_ground_state": ["The learned potential PET-MAD, first guess at the structure, which DFT may not use (14 atoms): 12 s on 4 vCPUs (AMD EPYC).", "r²SCAN single point, 3 runs (14 atoms): from 22 s (24 k-points) to 80 s (36 k-points, spin-polarised) on 4 vCPUs (Intel Xeon), summing to 2.8 min.", "r²SCAN relaxation (14 atoms, 36 k-points, 7 steps): 54 s on 16 vCPUs (Intel Xeon).", "r²SCAN single point with band energies (14 atoms, 36 k-points, bands at 62 k-points): 31 s on 16 vCPUs (Intel Xeon).", "r²SCAN single point with band energies (14 atoms, 36 k-points, bands at 5 k-points): 25 s on 4 vCPUs (Intel Xeon).", "r²SCAN+SOC single point with band energies (14 atoms, 24 k-points, bands at 9 k-points): 91 s on 16 vCPUs (Intel Xeon).", "Together these used 60 vCPU-minutes."]}}